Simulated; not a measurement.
{"formula": "Y5InGe2", "space_group": "I4/mcm", "property": "magnetic moments under pressure", "method": {"name": "r²SCAN, from cells of slightly less and more volume with the shape and atoms relaxed, at 0 K", "program": "dft", "known_error": "In our tests of r²SCAN on three strongly magnetic metals, the net moment's fall with pressure was within 12% of the measured one in two of them, but three times too small in YFe₂, and in 29 crystals whose d ln m/d ln V was 1 or more, another meta-GGA found no magnetic order in half, and typically differed by a factor of two in the rest."}, "caution": "The crystal's structure or ground state is in some doubt; see the notes after the results.", "values": {"log_moment_slope_with_log_volume": -0.8, "hydrostatic_bulk_modulus_GPa": 62.3}, "structure": {"cell": {"a": 7.865, "c": 13.796}, "sites": [["Y", "4c", 0, 0, 0], ["Y", "16l", 0.1587, 0.6587, 0.1398], ["In", "4a", 0, 0, 0.25], ["Ge", "8h", 0.3537, 0.8537, 0]], "relaxed_in": "r²SCAN", "starting_structure": "a calculated one from the Alexandria database"}, "ground_state": {"method": "r²SCAN", "program": "dft", "energy_above_hull_meV_per_atom": 9, "magnetic_order": "ferromagnetic", "kind_of_order_is_decided_in_this_method": false}, "notes_on_the_results": {"notes": ["With 2% less and more volume (steps of 0.02 in ln V), and the shape and atoms relaxed, in the same magnetic order, the pressure changes by +1.29 and −1.20 GPa, which is a bulk modulus of 62.3 GPa. Each 1% of volume changes a by 0.33% and c by 0.35%.", "The integral of the spin density's size, which is 0.08 μB per atom, changes by +1.95% when squeezed and by −1.24% when stretched, so d ln m/d ln V is −0.80. The net moment changes by +0.038 and −0.029 μB per formula unit.", "The remaining notes are on the crystal's structure and ground state.", "The magnetic order is undecided, since a rougher run with opposed spins, which are slight within the atomic spheres, ended near or below parallel spins and wasn't followed up. DFT often gives a metal weak moments that the real one lacks, so this one's may not be real."]}, "run_times": {"this_property": ["r²SCAN relaxation in a fixed cell, 5 runs (16 atoms, 200 k-points, spin-polarised): from 38 s (3 steps) to 2.9 min (4 steps) on 16 vCPUs, summing to 6.5 min."]}}